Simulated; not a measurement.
{"material": "amorphous Al₅₆Si₄₄ oxynitride with 36% N", "family": "silicate glasses and oxynitrides", "design": {"base": "Al", "second": "Si", "second_percent": 44, "third": null, "third_percent": 0, "fourth": null, "fourth_percent": 0, "nitrogen": 36}, "nominal_atomic_percent": {"Al": 22.79, "N": 21.35, "O": 37.96, "Si": 17.9}, "method": "One cell of this glass, which learned potentials quenched from the melt and DFT then relaxed. One cell's values scatter about the glass's. Springs kept the hot anions from pairing. So fast a quench leaves more disorder than a real glass has, and the composition may really crystallise or unmix. VASP then calculated the cells in r²SCAN+rVV10 at one k-point, without spin. A cell counts as relaxed if no force is over 0.15 eV/Å. A learned potential proposes how the ions follow a strain or a field, and directions in which it slides are pinned. That can leave one cell's modulus a fifth too high. The moduli are Voigt's averages, an upper bound. Neighbours are counted within 1.32 times the cation's usual distance to its three nearest anions, and their means are over the cations. The mean bond length averages each kind of bond's median. The formation energy is from the elements' crystals and molecules, whose runs had their own cutoff and k-meshes, with no correction. The electrons' responses are plain r²SCAN's. The spectrum is of independent electrons on a finer mesh, with the empty bands raised by HSE06's shift. Tauc's line is fitted where α is 30,000 to 200,000 per cm, and no gap is given where it ends well below the cells' lowest transitions. The index is at 633 nm, from ε∞ in a finite field, with that spectrum's dispersion.", "check_against_measurements": {"summary": "Against measurements on dense films and bulk glasses of oxides and oxynitrides, this method's mean error, and its root-mean-square error in a change, were: density 1% low and 5% (45 cases); Young's modulus 18% low and 21% (29 cases); index 1% high and 3% (34 cases); dielectric constant κ 3% low and 37% (76 cases); Tauc gap 13% low and 23% (31 cases, and 1 with no value). Over amorphous materials of all sorts, they were 1% high and 2% for 50 bond lengths, and 1% high and 13% for 53 coordination numbers. No formation energy or thermal conductivity was compared.", "properties": {"density": {"bar": "met", "least_change_taken_as_resolved": "12%"}, "Young's modulus": {"bar": "missed, with an error in a change of 21% (23% among films), against a bar of 11% and 64% for predicting no change", "least_change_taken_as_resolved": "26%"}, "refractive index": {"bar": "missed, with an error in a change of 4.1% among films, against a bar of 3.5% and 19% for predicting no change", "least_change_taken_as_resolved": "7%"}, "dielectric constant κ": {"bar": "missed, with an error in a change of 37% (45% among films), against a bar of 15% and 90% for predicting no change", "least_change_taken_as_resolved": "57%"}, "Tauc gap": {"bar": "missed, with an error in a change of 23%, against a bar of 9% and 39% for predicting no change", "least_change_taken_as_resolved": "26%"}, "mean bond length": {"bar": "missed, with an error in a change of 2.7% among films, against a bar of 2% and 22% for predicting no change", "least_change_taken_as_resolved": "4%"}, "mean coordination number": {"bar": "missed, with an error in a change of 13% (15% among films), against a bar of 10% and 69% for predicting no change", "least_change_taken_as_resolved": "17%"}}}, "atoms_in_the_cell": {"Al": 23, "N": 21, "O": 39, "Si": 18}, "density_g_per_cm3": 3.06, "youngs_modulus_gpa": 169.692, "mean_coordination": 4.317, "mean_bond_length_angstrom": 1.784, "formation_energy_ev_per_atom": -2.376, "static_dielectric_constant": 8.324, "refractive_index": 1.79, "tauc_gap_ev": 5.396, "bulk_modulus_gpa": 125.718, "shear_modulus_gpa": 66.544, "electronic_dielectric_constant": 3.142, "hse06_gap_between_levels_at_gamma_ev": 4.481, "failures": [], "structure_from_the_learned_potential": {"cubic_cell_side_angstrom": 10.354, "positions_angstrom": {"Al": [[8.405, 4.183, 5.913], [3.218, 7.166, 5.058], [8.535, 9.491, 3.21], [4.026, 0.724, 6.89], [2.913, 0.031, 4.017], [8.248, 8.187, 5.588], [2.869, 2.739, 4.452], [1.19, 1.104, 7.055], [1.242, 6.502, 10.274], [9.312, 7.184, 1.551], [6.936, 1.006, 10.257], [4.324, 6.718, 7.559], [1.667, 9.06, 0.924], [1.53, 6.529, 2.751], [7.934, 2.286, 3.268], [6.254, 8.736, 8.504], [4.979, 3.569, 6.568], [5.762, 6.124, 10.094], [4.335, 0.494, 1.518], [6.518, 8.707, 1.218], [0.806, 3.634, 9.348], [2.143, 0.966, 9.475], [10.018, 1.583, 1.363]], "N": [[4.703, 2.176, 7.694], [10.335, 1.549, 5.716], [9.277, 0.813, 3.049], [7.245, 5.04, 10.315], [0.583, 4.769, 3.145], [3.431, 6.582, 3.122], [6.418, 3.069, 2.456], [3.245, 9.355, 1.828], [1.587, 5.22, 8.979], [0.815, 0.243, 0.247], [1.379, 2.017, 3.344], [0.719, 7.688, 1.608], [4.112, 1.292, 3.166], [2.534, 10.297, 7.887], [1.159, 9.772, 4.391], [6.696, 1.576, 4.446], [9.955, 0.742, 8.084], [1.354, 6.851, 4.695], [9.946, 8.23, 6.513], [5.09, 5.138, 1.193], [6.061, 2.581, 10.219]], "O": [[2.276, 5.655, 1.163], [7.615, 8.384, 7.372], [6.52, 4.487, 6.201], [9.939, 5.039, 5.876], [2.748, 7.521, 6.965], [8.211, 8.606, 1.709], [7.56, 6.591, 5.389], [9.411, 8.221, 4.077], [3.716, 8.767, 4.344], [8.725, 0.869, 0.207], [7.261, 9.302, 4.503], [9.792, 6.099, 0.189], [6.079, 0.069, 1.226], [4.587, 3.235, 4.834], [8.343, 2.848, 6.982], [2.115, 4.165, 5.258], [7.909, 0.343, 6.42], [3.643, 3.61, 9.725], [9.434, 8.73, 9.321], [6.083, 6.496, 7.787], [8.585, 5.92, 2.531], [6.603, 10.335, 8.957], [5.294, 10.168, 6.115], [4.095, 6.194, 9.306], [8.515, 3.774, 4.176], [4.481, 8.508, 8.259], [3.052, 3.846, 2.636], [6.317, 7.821, 10.085], [8.824, 6.303, 8.304], [9.457, 3.814, 9.291], [1.014, 2.984, 0.83], [5.592, 8.028, 2.472], [9.089, 3.149, 1.936], [1.63, 2.326, 8.456], [3.758, 1.153, 10.233], [2.845, 1.251, 5.599], [3.911, 4.831, 7.337], [4.812, 6.617, 5.721], [2.03, 8.149, 9.576]], "Si": [[9.769, 10.345, 9.528], [5.42, 2.314, 3.632], [9.106, 7.877, 7.931], [6.308, 6.113, 6.214], [0.295, 0.949, 4.185], [8.737, 5.217, 9.567], [0.879, 5.137, 4.971], [4.657, 2.383, 9.358], [2.828, 8.658, 8.191], [1.466, 3.405, 2.37], [4.049, 8.173, 2.792], [9.223, 4.518, 2.876], [0.434, 8.321, 5.034], [6.668, 0.243, 5.405], [3.192, 4.874, 8.848], [6.282, 3.911, 0.962], [3.672, 5.281, 1.982], [9.037, 1.418, 6.829]]}}, "structure_relaxed_by_dft": {"cubic_cell_side_angstrom": 10.352, "positions_angstrom": {"Al": [[8.395, 4.181, 5.913], [3.221, 7.161, 5.053], [8.518, 9.489, 3.207], [4.029, 0.722, 6.901], [2.926, 0.044, 4.066], [8.253, 8.184, 5.583], [2.863, 2.749, 4.454], [1.201, 1.132, 7.047], [1.235, 6.492, 10.272], [9.304, 7.18, 1.543], [6.94, 1.001, 10.264], [4.326, 6.72, 7.555], [1.675, 9.046, 0.91], [1.533, 6.529, 2.745], [7.929, 2.288, 3.266], [6.255, 8.728, 8.505], [4.979, 3.568, 6.565], [5.761, 6.125, 10.092], [4.336, 0.483, 1.517], [6.517, 8.703, 1.218], [0.804, 3.63, 9.348], [2.145, 0.968, 9.475], [10.01, 1.588, 1.364]], "N": [[4.707, 2.177, 7.697], [10.331, 1.56, 5.719], [9.277, 0.815, 3.046], [7.239, 5.039, 10.307], [0.582, 4.776, 3.147], [3.435, 6.578, 3.125], [6.41, 3.069, 2.459], [3.278, 9.315, 1.771], [1.582, 5.22, 8.974], [0.815, 0.239, 0.249], [1.378, 2.03, 3.352], [0.718, 7.684, 1.594], [4.103, 1.276, 3.172], [2.531, 10.299, 7.886], [1.166, 9.781, 4.386], [6.693, 1.574, 4.446], [9.967, 0.752, 8.091], [1.354, 6.856, 4.688], [9.946, 8.222, 6.509], [5.091, 5.142, 1.191], [6.07, 2.58, 10.217]], "O": [[2.274, 5.657, 1.167], [7.611, 8.382, 7.37], [6.515, 4.484, 6.196], [9.931, 5.038, 5.872], [2.751, 7.524, 6.954], [8.212, 8.605, 1.7], [7.567, 6.586, 5.383], [9.414, 8.237, 4.077], [3.708, 8.766, 4.335], [8.724, 0.866, 0.209], [7.257, 9.3, 4.51], [9.785, 6.092, 0.186], [6.084, 0.069, 1.238], [4.583, 3.222, 4.837], [8.333, 2.853, 6.99], [2.116, 4.176, 5.259], [7.916, 0.342, 6.424], [3.651, 3.617, 9.729], [9.426, 8.728, 9.322], [6.083, 6.495, 7.786], [8.583, 5.928, 2.537], [6.603, 10.325, 8.969], [5.288, 10.166, 6.114], [4.095, 6.2, 9.305], [8.51, 3.773, 4.18], [4.482, 8.511, 8.253], [3.05, 3.844, 2.644], [6.309, 7.82, 10.084], [8.817, 6.294, 8.296], [9.456, 3.806, 9.293], [1.008, 2.978, 0.831], [5.607, 8.02, 2.486], [9.085, 3.155, 1.936], [1.638, 2.331, 8.456], [3.757, 1.159, 10.237], [2.839, 1.261, 5.615], [3.915, 4.833, 7.338], [4.812, 6.618, 5.717], [2.023, 8.137, 9.563]], "Si": [[9.769, 10.345, 9.528], [5.414, 2.301, 3.627], [9.105, 7.872, 7.926], [6.312, 6.112, 6.208], [0.293, 0.958, 4.185], [8.734, 5.211, 9.562], [0.877, 5.151, 4.975], [4.664, 2.387, 9.359], [2.825, 8.661, 8.186], [1.46, 3.408, 2.373], [4.057, 8.166, 2.782], [9.218, 4.522, 2.882], [0.439, 8.332, 5.033], [6.671, 0.244, 5.411], [3.188, 4.877, 8.849], [6.281, 3.912, 0.959], [3.673, 5.279, 1.985], [9.039, 1.424, 6.843]]}}, "run_times": ["melt and quench on the learned potential PET-MAD-S 1.6 (with VASP's single points, to correct its pressure), 6 runs (98 to 103 atoms): 5,752 to 10,807 s each on 4 vCPUs (AMD EPYC).", "r²SCAN+rVV10 relaxation in VASP, 6 runs (98 to 103 atoms): 232 to 333 s each on 16 vCPUs (AMD EPYC, Intel Xeon).", "r²SCAN response to a field in VASP, 4 runs (98 to 103 atoms): 477 to 880 s each on 16 vCPUs (AMD EPYC, Intel Xeon).", "r²SCAN+rVV10 force constants in VASP, 4 runs (98 to 103 atoms): 331 to 773 s each on 16 vCPUs (AMD EPYC, Intel Xeon).", "r²SCAN+rVV10 elastic constants in VASP, 6 runs (98 to 103 atoms): 529 to 1,042 s each on 16 vCPUs (AMD EPYC).", "HSE06 levels in VASP, 4 runs (98 to 103 atoms): 85 to 145 s each on 16 vCPUs (AMD EPYC, Intel Xeon).", "r²SCAN optical spectrum in VASP, 4 runs (98 to 103 atoms): 337 to 457 s each on 16 vCPUs (AMD EPYC, Intel Xeon)."]}